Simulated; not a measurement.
{"formula": "Ba2MnTeSe2", "space_group": "Pnma", "property": "magnetic ordering temperature, exchange couplings and magnons", "method": {"name": "r²SCAN linear response, with a classical Monte Carlo", "program": "The DFT code and UppASD 6.0.2", "known_error": "On insulators it came within a fifth of the measured ordering temperature for 10 of 16 in our first test, but within a quarter for only 3 of 11 in a second, where it gave 0.5 to 5 times the measured one."}, "notes": ["The spins are turned slightly, with all the electrons free to relax, and the energy is mapped on E = −Σ J e·e over pairs of unit vectors, so a positive J favours parallel spins.", "The response is on a k-mesh of 18 points, with 492 empty bands and a smearing of 0.05 eV.", "The Curie–Weiss temperature is much rougher than an ordering temperature, and can have the wrong sign where couplings compete.", "A coupling's neighbours are the number of such pairs that an atom of its first site has, on average.", "With the same couplings, quantum spins S would have mean-field and Curie–Weiss temperatures (S + 1)/S times as large as these classical ones.", "For Cr, Mn, Fe and Ni, r²SCAN's couplings are about 1.1 to 1.7 times too strong (judging by Alaei et al., arXiv:2504.15764). Classical spins order too low, which partly hides that in the temperature.", "The values leave out spin–orbit coupling.", "The remaining notes are on the crystal's structure and ground state.", "Without a U, the gap in r²SCAN+rVV10 of a compound with moments on an open d shell can be several times too narrow.", "r²SCAN+rVV10 can choose the wrong magnetic order, or give one to a crystal that really has none."], "caution": "Some of these results are doubtful; see the notes after them.", "values": {"neel_temperature_K": 21, "mean_field_temperature_K": 136, "curie_weiss_temperature_K": -173, "model_keeps_the_order": true, "magnon_bandwidth_meV": 15, "mean_spins_with_what_they_induce_μB": {"Mn": 4.92}, "chief_couplings": [{"pair": "Mn–Mn", "distance_Å": 4.6, "neighbours": 2, "spins": "opposed", "J_meV": -17.2}, {"pair": "Mn–Mn", "distance_Å": 6.01, "neighbours": 2, "spins": "half opposed", "J_meV": -1.7}, {"pair": "Mn–Mn", "distance_Å": 6.17, "neighbours": 2, "spins": "parallel", "J_meV": -0.6}, {"pair": "Mn–Mn", "distance_Å": 7.69, "neighbours": 4, "spins": "opposed", "J_meV": -0.5}, {"pair": "Mn–Mn", "distance_Å": 8.68, "neighbours": 2, "spins": "half opposed", "J_meV": -1.0}, {"pair": "Mn–Mn", "distance_Å": 8.85, "neighbours": 2, "spins": "half opposed", "J_meV": -1.0}]}, "structure": {"cell": {"a": 9.248, "b": 4.597, "c": 18.074}, "sites": [["Ba", "4c", 0.0826, 0.25, 0.2122], ["Ba", "4c", 0.2274, 0.25, 0.9573], ["Mn", "4c", 0.1354, 0.25, 0.6371], ["Te", "4c", 0.0034, 0.25, 0.4016], ["Se", "4c", 0.1823, 0.25, 0.7734], ["Se", "4c", 0.3768, 0.25, 0.5733]], "relaxed_in": "r²SCAN+rVV10", "starting_structure": "a calculated one from the Materials Project"}, "ground_state": {"method": "r²SCAN+rVV10", "program": "dft", "energy_above_hull_meV_per_atom": 0, "magnetic_order": "antiferromagnetic"}, "notes_on_the_results": {"notes": ["In this calculation it is an insulator.", "All of one atom's couplings add up to: Mn +35.2 meV. In such a sum each counts as positive where it favours this order. The model fades them out between 7 and 14 Å, and each sum is of the faded ones, though the chief couplings are given whole. In the model, parallel spins lie 40 meV per spin above this order, with the structure held.", "In the model this order is stable against every small turn, so no spiral, canting or other order lies lower.", "In one direction its order has next to no stiffness, since its layers or chains are hardly coupled or since couplings cancel, and a lone layer or chain of such spins never quite orders. So the Monte Carlo's figure is only an estimate: the temperature at which the order spreads across the finite sample that was simulated, or across one of its layers. Whether and where the real crystal orders would depend on its anisotropy and on quantum fluctuations, which are left out.", "The magnons are from linear spin-wave theory without anisotropy, and long waves travel at 11 km/s in the fastest direction and 1.1 in the slowest. But the long waves depend too much on distant couplings for that to be given as a value."]}, "run_times": {"this_property": ["r²SCAN single point (48 atoms, 12 k-points, spin-polarised, light settings): 67 s on 16 vCPUs (Intel Xeon).", "r²SCAN single point with exchange couplings (48 atoms, 18 k-points, spin-polarised): 28 min on 32 vCPUs (Intel Xeon).", "UppASD, classical Heisenberg Monte Carlo temperature scan with the model's ground state and spin waves (8 spins and 224 couplings per cell, supercells of some thousands of spins): 66 s on 16 vCPUs (AMD EPYC).", "Together these used 15 vCPU-hours."]}}